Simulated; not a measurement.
{"formula": "CaBrCl", "space_group": "P3m1", "property": "orbital make-up of the electronic states", "method": {"name": "r²SCAN+rVV10, with Löwdin's projections of the states", "program": "our DFT code", "known_error": "In our tests on 61 crystals, our DFT code and VASP agreed within 0.05 eV on a centre and 1 point on a share nine times in ten, but another choice of orbitals often changes a share by 10 to 60% of itself, and typically moves a centre by 0.1 eV, or by 0.3 for an early metal's d and 0.7 for a metal's p."}, "notes": ["Our DFT code projects the states on free atoms' orbitals, made orthogonal by Löwdin's method, and our own script averages over energy, so counts and shares are approximate.", "A shell's centre is the mean energy of the middle 80% of its filled states, over all its element's atoms, and its marks are the means around their 10% and 90% points. Its count includes its share of the bonds, so a formally empty shell has one too.", "Energies are from the valence-band top, and states are counted down to −17 eV. A shell may have gaps between its marks, so its centre is a mean and needn't be a level. Weight in a distant band can pull a mark far out, and the centre too.", "The shares of the highest filled and the lowest empty state are means over any states that are degenerate with them. Those within 0.3 eV can differ, since a flatter band nearby can outweigh that state.", "The rest of the states lies in shells that aren't named, such as most elements' outer s, or in no orbital, as between the atoms. Most metals' empty p shells aren't projected on, so their neighbours' counts and shares take in part of that weight.", "The empty d shell of Ca is projected on for the shares, and not for the counts.", "The d shell of Ca is wide enough to take in part of the neighbours' states, so its weight in the filled states can be too high.", "These states are calculated without spin–orbit coupling, which would split Br 4p.", "The remaining notes are on the crystal's structure and ground state.", "The gap of a halide in r²SCAN+rVV10 is typically 25 to 35% too narrow, by our tests."], "structure": {"cell": {"a": 4.149, "c": 5.992}, "sites": [["Ca", "1a", 0, 0, 0], ["Br", "1b", "1/3", "2/3", 0.2697], ["Cl", "1c", "2/3", "1/3", 0.7762]], "relaxed_in": "r²SCAN+rVV10", "starting_structure": "a calculated one from the Alexandria database"}, "values": {"filled_shells": {"Br 4p": {"electrons_per_atom": 5.7, "centre_eV": -0.88, "lower_mark_eV": -2.0, "upper_mark_eV": -0.4}, "Cl 3p": {"electrons_per_atom": 5.8, "centre_eV": -1.75, "lower_mark_eV": -2.4, "upper_mark_eV": -0.7}}, "shares_within_0.3_eV_of_the_valence_band_top_percent": {"Br 4p": 71, "Cl 3p": 26, "Ca 3d": 2, "the rest": 1}, "shares_within_0.3_eV_of_the_conduction_band_bottom_percent": {"Ca 3d": 84, "Cl 3p": 3, "Br 4p": 2, "the rest": 11}, "shares_of_the_highest_filled_state_percent": {"Br 4p": 59, "Cl 3p": 40, "the rest": 1}, "shares_of_the_lowest_empty_state_percent": {"Ca 3d": 84, "Cl 3p": 3, "Br 4p": 2, "the rest": 11}}, "ground_state": {"method": "r²SCAN+rVV10", "program": "our DFT code", "energy_above_hull_meV_per_atom": 19, "magnetic_order": "none"}, "run_times": {"this_property": ["Our DFT code, r²SCAN+rVV10 single point with density of states, 2 runs (3 atoms, 245 k-points, 2,560-point k-mesh for the density of states): 28 to 33 s each on 4 vCPUs (Intel Xeon).", "Of these, the runs added for the analysis of the shells (methods run: r²SCAN+rVV10) used 1.9 vCPU-minutes.", "Of these, the runs added for the analysis of the band edges (methods run: r²SCAN+rVV10) used 2.2 vCPU-minutes.", "A calculation may also rest on runs that weren't added for it."]}}